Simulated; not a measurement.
{"formula": "La4YS5", "space_group": "I4/m", "property": "Bader charges", "method": {"name": "r²SCAN, with Bader's analysis of the density", "program": "our DFT code", "known_error": "In our tests on over 100 crystals, our DFT code's and VASP's mean charges of an element differed by 0.01 e in the median, and by about 0.3 e at most, in perchlorates, where our DFT code's match a calculation with all the electrons."}, "notes": ["A Bader charge is not an oxidation state: in a salt it's usually smaller, and in an alloy it also counts how the atoms share the space.", "Our own script averages the atoms' charges, and gives any maximum of the density on a bond between two like atoms of a non-metal or metalloid to those atoms.", "Electrons between the atoms, as in an electride, count as an atom's unless the density has a maximum there."], "structure": {"cell": {"a": 9.191, "c": 5.834}, "sites": [["La", "8h", 0.1974, 0.4036, 0], ["Y", "2a", 0, 0, 0], ["S", "2b", 0, 0, 0.5], ["S", "8h", 0.0985, 0.7124, 0]], "relaxed_in": "r²SCAN", "starting_structure": "a calculated one from the Alexandria database"}, "values": {"mean_charges_e": {"La": 1.55, "Y": 1.81, "S": -1.61}, "mean_basin_volumes_Å3": {"La": 22.6, "Y": 16.1, "S": 28.0}}, "ground_state": {"method": "r²SCAN", "program": "our DFT code", "energy_above_hull_meV_per_atom": 17, "magnetic_order": "none"}, "run_times": {"this_property": ["Our DFT code, r²SCAN single point with Bader charges (10 atoms, 360 k-points): 26 s on 4 vCPUs (AMD EPYC)."]}}